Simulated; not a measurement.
{"formula": "MnRu", "space_group": "Pm-3m", "property": "magnetic ordering temperature, exchange couplings and magnons", "method": {"name": "r²SCAN linear response, with a classical Monte Carlo", "program": "The DFT code and UppASD 6.0.2"}, "notes": ["These values belong to the calculated collinear order, which may well not be the real one, and another order would have others.", "The spins are turned slightly, with all the electrons free to relax, and the energy is mapped on E = −Σ J e·e over pairs of unit vectors, so a positive J favours parallel spins.", "The Curie–Weiss temperature is much rougher than an ordering temperature, and can have the wrong sign where couplings compete.", "A coupling's neighbours are the number of such pairs that an atom of its first site has, on average.", "The remaining notes are on the crystal's structure and ground state.", "r²SCAN can give a metal moments that are too large, or that the real one lacks, and can choose the wrong order.", "r²SCAN's large moments on Mn made several metals' volumes over 5% too large in our tests."], "caution": "Some of these results are doubtful; see the notes after them.", "structure": {"cell": {"a": 2.994}, "sites": [["Mn", "1a", 0, 0, 0], ["Ru", "1b", 0.5, 0.5, 0.5]], "relaxed_in": "r²SCAN", "starting_structure": "a calculated one from the Alexandria database"}, "values": {"curie_temperature_K": 384, "mean_field_temperature_K": 524, "curie_weiss_temperature_K": 524, "model_keeps_the_order": true, "magnon_bandwidth_meV": 212, "spin_wave_stiffness_meV_Å2": 252, "exchange_stiffness_pJ_per_m": 12, "mean_spins_with_what_they_induce_μB": {"Mn": 3.14}, "chief_couplings": [{"pair": "Mn–Mn", "distance_Å": 2.99, "neighbours": 6, "J_meV": 8.4}, {"pair": "Mn–Mn", "distance_Å": 4.23, "neighbours": 12, "J_meV": -2.2}, {"pair": "Mn–Mn", "distance_Å": 5.19, "neighbours": 8, "J_meV": 20.6}, {"pair": "Mn–Mn", "distance_Å": 5.99, "neighbours": 6, "J_meV": -6.2}, {"pair": "Mn–Mn", "distance_Å": 6.69, "neighbours": 24, "J_meV": -1.8}, {"pair": "Mn–Mn", "distance_Å": 7.33, "neighbours": 24, "J_meV": 1.7}, {"pair": "Mn–Mn", "distance_Å": 8.98, "neighbours": 6, "J_meV": -2.2}, {"pair": "Mn–Mn", "distance_Å": 8.98, "neighbours": 24, "J_meV": 0.5}]}, "ground_state": {"method": "r²SCAN", "program": "dft", "energy_above_hull_meV_per_atom": 0, "magnetic_order": "ferromagnetic"}, "notes_on_the_results": {"notes": ["In this calculation it is a metal. The moment on Ru (0.21 μB) counts as induced, and not as a spin. Induced moments are by Hirshfeld's partitioning.", "All of one atom's couplings add up to: Mn +135 meV. The model fades them out between 12 and 24 Å, and each sum is of the faded ones, though the chief couplings are given whole.", "In the model this order is stable against every small turn, so no spiral, canting or other order lies lower.", "Couplings that oppose this order cancel 54% of those that favour it. The Monte Carlo's figure is sensitive to errors in that share.", "The magnons are from linear spin-wave theory without anisotropy. The higher magnons would be broadened by the electrons' spin flips.", "The response is on a k-mesh of 1,728 points, with a smearing of 0.1 eV.", "A metal's distant couplings converge slowly. In our test on 142 metals of up to 16 atoms, by the force theorem, a k-mesh 1.5 times as fine, with the couplings faded out by 36 Å, changed the mean-field temperature by a median 1%. It changed those stiffnesses and magnon speeds that we would give as values by a median 3%, and one in ten by over 14%, and it reversed the order's stability against small turns in 9 of the metals.", "The remaining notes are on the crystal's structure and ground state.", "The crystal's relaxation moved far from the starting structure.", "The crystal's relaxation began in space group Pmma with 4 atoms in the primitive cell, and ended within 0.03 Å of the higher symmetry of space group Pm-3m."]}, "run_times": {"this_property": ["r²SCAN single point (4 atoms, 300 k-points, spin-polarised, light settings): 3 s on 4 vCPUs (AMD EPYC).", "r²SCAN single point with exchange couplings (4 atoms, 1,728 k-points, spin-polarised): 8.4 min on 4 vCPUs (Intel Xeon).", "UppASD, classical Heisenberg Monte Carlo temperature scan with the model's ground state and spin waves (2 spins and 2,108 couplings per cell, supercells of some thousands of spins): 7.6 min on 4 vCPUs (AMD EPYC).", "Together these used 64 vCPU-minutes."]}}